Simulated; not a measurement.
{"formula": "KTaS5", "space_group": "P2_1/c", "property": "spin–orbit splittings at the band edges", "method": {"name": "r²SCAN with spin–orbit coupling", "program": "dft", "known_error": "In our tests on 11 semiconductors with no atom heavier than tellurium, r²SCAN's split-off energies were typically 5% under the measured ones (in Carrier and Wei, arXiv:cond-mat/0403409), while its gaps are usually too narrow, and its spin splittings have had only one test against measurement (Sakano et al., arXiv:1205.3005)."}, "notes": ["The bands, and so the gap, were made self-consistent with spin–orbit coupling, with no atom moved.", "The crystal has an inversion, which with time reversal keeps every level twofold, so no band's spins are split.", "Coordinates of k are in the reciprocal axes of the conventional cell.", "The remaining notes are on the crystal's structure and ground state.", "The gap in r²SCAN is typically 20 to 30% too narrow, by our tests."], "values": {"r²SCAN_gap_without_the_coupling_eV": 1.79, "r²SCAN_gap_with_the_coupling_eV": 1.78, "valence_top_at": "near k = (0.02, 0.25, 0)", "conduction_bottom_at": "zone-boundary point k = (0.5, 0, 0)", "valence_spin_splitting_meV": 0, "valence_spin_splitting_coefficient_α_eV_Å": 0, "conduction_spin_splitting_meV": 0, "conduction_spin_splitting_coefficient_α_eV_Å": 0}, "structure": {"cell": {"a": 15.388, "b": 6.466, "c": 15.615, "beta": 120.47}, "sites": [["K", "4e", 0.1493, 0.1392, 0.0852], ["K", "4e", 0.3496, 0.6371, 0.9323], ["Ta", "4e", 0.0362, 0.0659, 0.7444], ["Ta", "4e", 0.4649, 0.5815, 0.7084], ["S", "4e", 0.0402, 0.6508, 0.3775], ["S", "4e", 0.0572, 0.5966, 0.1094], ["S", "4e", 0.1112, 0.7308, 0.7378], ["S", "4e", 0.1237, 0.1622, 0.3751], ["S", "4e", 0.2046, 0.2167, 0.8128], ["S", "4e", 0.297, 0.7385, 0.6056], ["S", "4e", 0.3754, 0.6464, 0.2496], ["S", "4e", 0.3885, 0.2471, 0.6263], ["S", "4e", 0.4453, 0.083, 0.0538], ["S", "4e", 0.4594, 0.1342, 0.3372]], "relaxed_in": "r²SCAN", "starting_structure": "a measured one from the Crystallography Open Database"}, "ground_state": {"method": "r²SCAN", "program": "dft", "energy_above_hull_meV_per_atom": 0, "magnetic_order": "none"}, "notes_on_the_results": {"notes": ["Without the coupling, neither edge is a threefold level that lies clear of the other bands, so no split-off energy is given."]}, "run_times": {"this_property": ["r²SCAN+SOC single point with band energies (56 atoms, 12 k-points, with a search for the band edges over many further k-points): 90 s on 16 vCPUs (AMD EPYC)."]}}